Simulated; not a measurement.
{"title": "Bi (adatom) + Si (top layer) → Bi (top layer) + Si (adatom), on Si(001)-2×1, with its path", "sort": "an adatom's exchange into the top layer", "process": "epitaxy on Si from the vapour, or its doping, pretreatment or contamination", "equation": "Bi (adatom) + Si (top layer) → Bi (top layer) + Si (adatom)", "surface": "Si(001)-2×1: rows of dimers, eight to a cell. It is clean. Before the step it holds one adatom, in the lowest place that was found outside the top layer. The displaced atom ends wherever the lowest path that was found leaves it, which needn't be its own lowest place.", "series": [{"series": "an adatom's exchange into the top layer, as the dopant changes (crystal: Si; face: (001)-2×1; cover: none)", "what_changes": "the dopant", "here": "Bi"}, {"series": "an adatom's exchange into the top layer, as the crystal changes (dopant: Bi; face: (001)-2×1; cover: none)", "what_changes": "the crystal", "here": "Si"}, {"series": "an adatom's exchange into the top layer, as the crystal changes (dopant: Bi; face: (001)-2×1; cover: none; strain: that of growth on Si)", "what_changes": "the crystal", "here": "Si"}, {"series": "an adatom's exchange into the top layer, as the strain changes (dopant: Bi; crystal: Si; face: (001)-2×1; cover: none)", "what_changes": "the strain", "here": "none"}, {"series": "an adatom's exchange into the top layer, as the top layers change (dopant: Bi; crystal: Si; face: (001)-2×1; cover: none)", "what_changes": "the top layers", "here": "the crystal's own"}], "method": {"slab": "The slab has 7 atomic layers, and was built at the bulk's r²SCAN+rVV10 lattice constants. Its lowest two layers are held, as is the underside's ending of H. The top's reconstruction and cover were chosen, and weren't tested against others. For this record DFT relaxed all but the 64 held atoms of the slab's 145 (BiSi₁₁₂H₃₂), in a periodic cell of 15.37 by 15.37 Å at 90° (2.36 nm²) that is 25 Å high.", "dft": "Plane-wave PAW DFT in our DFT code, with a cutoff of 510 eV (around which the plane waves fade out), the single k-point (0.25, 0.25), Gaussian smearing of 0.02 eV and a dipole correction. Structures were converged on r²SCAN+rVV10's own forces, to 0.03 eV/Å unless a doubt says otherwise, by our optimiser, in which a learned potential only chooses the next point. Each energy is then a single point with a search for lower electronic states, magnetic ones included. The values in HSE06-D3(BJ), rev-vdW-DF2 and RPBE are such single points on r²SCAN+rVV10's structures, and not those methods' own minima or saddles. RPBE has no dispersion term, so can put a state that dispersion binds, as it does a large adsorbed molecule, far too high.", "search": "Paths were searched with the potential PET-MAD (PET-MAD-S 1.6, learned from r²SCAN without spin), with D3(BJ) added. It relaxed 32 chains of images to 8 given ends, and found 30 paths, repeats included. 7 of the lowest paths were then tried in DFT. The record gives one that runs downhill from the gas if there is one, and otherwise the lowest, preferring those without side reactions. Each saddle has a negative curvature in DFT, and was followed down on both sides. A lower path, or another reaction altogether, may exist.", "zero_point_terms": "They are harmonic, from the vibrations of 5 atoms at and around the reacting bonds, with all the others held. Each is for r²SCAN+rVV10's own states, and needn't suit a method whose value is between others. ", "warnings": "The optimiser's points go through the program's interface for dynamics, which can warn of a trajectory's energy whenever the search jumps to an unrelated structure. A real change of electronic state at a given structure shows against its single point, and is then listed as a doubt."}, "known_errors": ["This sort of step hasn't been checked against measurements. Where 17 of our saddles' energies from the gas were set against experiments, mostly for small molecules on silicon and metals, r²SCAN+rVV10 was off by 0.38 eV on average (70% of their mean size), and too low in 16. On the same structures the error was 0.30 eV (55%) in rev-vdW-DF2, 0.28 eV (51%) in RPBE.", "In 94 random steps of this kind, a second search with two to four times the tries found a path more than 0.1 eV lower, or one with no barrier, in 6, where barriers averaged 1.0 eV. Six slower ones hadn't ended, and neither search can find a mechanism that wasn't among its routes.", "On our structures, mostly of non-metals, VASP's single points repeated 133 of r²SCAN+rVV10's barriers to 0.008 eV on average (1% of their mean size), and 159 reaction energies to 0.012 eV (1%). A finer k-mesh moved such values by under 0.01 eV on average (under 1%), and by 0.17 eV at most.", "Energies are electronic ones, extrapolated to no smearing, with no zero-point, thermal or entropy terms and no spin–orbit coupling. They hold for this slab and coverage, and the slab's size wasn't varied for this case."], "doubts": ["Some of these results are doubtful; see the notes after them."], "reacting_bonds": {"site_and_mechanism": "the Bi adatom takes a top Si atom's place, and pushes it out onto the surface"}, "outcome": "6 saddles were found on the path.", "values": [{"quantity": "barrier", "definition": "The energy of saddle 4 less that of the surface before the step. It's the path's largest rise from a minimum to a later saddle.", "eV": {"r²SCAN+rVV10": 1.34, "HSE06-D3(BJ)": 1.14, "rev-vdW-DF2": 1.08, "RPBE": 1.33}, "agreement": "The slab's 3 methods with dispersion span 0.26 eV, or 19% of r²SCAN+rVV10's value.", "zero_point_term_to_add_eV": {"r²SCAN+rVV10": -0.04}}, {"quantity": "reverse barrier", "definition": "The energy of saddle 4 less that of the path's end. It's the largest such rise on the way back from the path's end.", "eV": {"r²SCAN+rVV10": 1.46, "HSE06-D3(BJ)": 1.31, "rev-vdW-DF2": 1.21, "RPBE": 1.25}, "agreement": "The slab's 3 methods with dispersion span 0.25 eV, or 17% of r²SCAN+rVV10's value.", "zero_point_term_to_add_eV": {"r²SCAN+rVV10": -0.03}}, {"quantity": "reaction energy", "definition": "The energy of the path's end less that of the surface before the step. It's negative where the step releases energy. The product is the minimum in which this path ends, and may not be the lowest.", "eV": {"r²SCAN+rVV10": -0.12, "HSE06-D3(BJ)": -0.17, "rev-vdW-DF2": -0.13, "RPBE": 0.08}, "agreement": "The slab's 3 methods with dispersion agree on the sign, and span 0.05 eV, or 42% of r²SCAN+rVV10's value. RPBE, without dispersion, has the opposite sign to r²SCAN+rVV10.", "zero_point_term_to_add_eV": {"r²SCAN+rVV10": -0.01}}], "rate_constants": {"about": "log₁₀ of rates in s⁻¹ over one saddle at one site, by harmonic transition-state theory. Each takes its method's energies, and r²SCAN+rVV10's quantum vibrations of the atoms that the zero-point terms cover, with those under 50 cm⁻¹ raised to that. The spread is that of the methods with dispersion. It isn't the whole error, since tunnelling, other paths, anharmonic motion and the other atoms' entropy are left out. None is given where a barrier is too low for the theory, or from a molecule that the method binds by under 3kT. They haven't been checked against measurements, and aren't rates of growth or etching.", "tables": [{"of": "From the surface before the step over saddle 4.", "rates": [{"celsius": 400, "log10_per_second": {"r²SCAN+rVV10": 3.2, "HSE06-D3(BJ)": 4.7, "rev-vdW-DF2": 5.1, "RPBE": 3.3}, "spread_in_decades": 1.9}, {"celsius": 600, "log10_per_second": {"r²SCAN+rVV10": 5.5, "HSE06-D3(BJ)": 6.6, "rev-vdW-DF2": 7.0, "RPBE": 5.5}, "spread_in_decades": 1.5}, {"celsius": 800, "log10_per_second": {"r²SCAN+rVV10": 6.9, "HSE06-D3(BJ)": 7.8, "rev-vdW-DF2": 8.1, "RPBE": 6.9}, "spread_in_decades": 1.2}, {"celsius": 1000, "log10_per_second": {"r²SCAN+rVV10": 7.9, "HSE06-D3(BJ)": 8.7, "rev-vdW-DF2": 8.9, "RPBE": 7.9}, "spread_in_decades": 1.0}]}, {"of": "Backwards from the path's end over saddle 4. ", "rates": [{"celsius": 400, "log10_per_second": {"r²SCAN+rVV10": 2.3, "HSE06-D3(BJ)": 3.4, "rev-vdW-DF2": 4.2, "RPBE": 3.8}, "spread_in_decades": 1.9}, {"celsius": 600, "log10_per_second": {"r²SCAN+rVV10": 4.8, "HSE06-D3(BJ)": 5.6, "rev-vdW-DF2": 6.2, "RPBE": 6.0}, "spread_in_decades": 1.4}, {"celsius": 800, "log10_per_second": {"r²SCAN+rVV10": 6.3, "HSE06-D3(BJ)": 7.1, "rev-vdW-DF2": 7.5, "RPBE": 7.3}, "spread_in_decades": 1.2}, {"celsius": 1000, "log10_per_second": {"r²SCAN+rVV10": 7.4, "HSE06-D3(BJ)": 8.0, "rev-vdW-DF2": 8.4, "RPBE": 8.3}, "spread_in_decades": 1.0}]}]}, "notes": ["Where two minima follow each other on the path, the saddle between them wasn't located. They can differ in conformation or in bonding.", "HSE06-D3(BJ)'s values are less sure, since the program warned of the surface before the step, saddle 1, saddle 2, saddle 3, saddle 4, saddle 5, saddle 6 and the path's end (dispersion reference change, gap may close)."], "states": {"about": "All of these are r²SCAN+rVV10's, unless a key names another method. An atom's number is its place in the cell, and a bonded neighbour is any atom within about 1.3 times the sum of the covalent radii, which at a saddle can be a mere contact. Energies count from the surface before the step, with any arriving gas far away. An imaginary wavenumber is from DFT's curvature along a direction that the optimiser's model gave, so its size is a lower limit. Bader's charges are left out where their basins were doubtful, and on a slab with covalent bonds between like atoms, where their signs can mislead. Löwdin's are on another scale, and are too positive by the electrons that their orbitals miss, as their mean shows. Atoms' moments are Hirshfeld's. A slab's gap and edges are those of the whole thin slab at its k-points, surface states and underside included, so they aren't the material's own. Those points omit Γ, so they can overstate even the slab's gap, and serve only to compare states. The dipole is the whole cell's, and is positive where its positive end is on top.", "in_order": [{"state": "the surface before the step", "is": "a minimum", "energy_eV": 0.0, "bonded_neighbours_Å": {"Si16": "Si28 2.35, Si32 2.35, Si15 2.36, Bi145 2.68", "Bi145": "Si15 2.66, Si16 2.68"}, "loewdin_charges_e": {"Si16": -0.01, "Bi145": 0.2, "mean of all atoms": 0.04}, "moments_muB": {"cell": 1.0, "Bi145": 0.83}, "gap_eV": {"r²SCAN+rVV10": 0.61, "HSE06-D3(BJ)": 0.99}, "band_edges_from_the_vacuum_eV": {"r²SCAN+rVV10": {"highest_filled": -5.13, "lowest_empty": -4.52}, "HSE06-D3(BJ)": {"highest_filled": -5.3, "lowest_empty": -4.31}}, "dipole_e_Å": -0.04}, {"state": "the path's start", "is": "a minimum", "energy_eV": 0.0}, {"state": "saddle 1", "is": "a saddle", "energy_eV": 0.24, "imaginary_wavenumber_per_cm": 35, "bonded_neighbours_Å": {"Si16": "Si32 2.31, Si15 2.35, Si28 2.35, Bi145 2.70", "Bi145": "Si16 2.70, Si15 2.77, Si4 3.08"}, "loewdin_charges_e": {"Si16": 0.01, "Bi145": 0.21, "mean of all atoms": 0.04}, "moments_muB": {"cell": 1.0, "Bi145": 0.27, "Si8": 0.16, "Si4": 0.12}, "gap_eV": {"r²SCAN+rVV10": 0.25, "HSE06-D3(BJ)": 0.45}, "dipole_e_Å": -0.03, "other_bonds_since_the_reactants": "Si4–Bi145 formed"}, {"state": "intermediate 1", "is": "a minimum", "energy_eV": 0.18, "other_bonds_since_the_reactants": "Si4–Bi145 formed"}, {"state": "saddle 2", "is": "a saddle", "energy_eV": 0.24, "imaginary_wavenumber_per_cm": 25, "bonded_neighbours_Å": {"Si16": "Si32 2.33, Si15 2.34, Si28 2.38, Bi145 2.74", "Bi145": "Si16 2.74, Si4 2.78, Si15 3.35"}, "loewdin_charges_e": {"Si16": 0.0, "Bi145": 0.17, "mean of all atoms": 0.04}, "moments_muB": {"cell": 1.0, "Bi145": -0.49, "Si3": 0.47, "Si15": 0.41}, "gap_eV": {"r²SCAN+rVV10": 0.5, "HSE06-D3(BJ)": 0.82}, "dipole_e_Å": -0.05, "other_bonds_since_the_reactants": "Si4–Bi145 formed, and Si15–Bi145 parted"}, {"state": "intermediate 2", "is": "a minimum", "energy_eV": 0.15, "other_bonds_since_the_reactants": "Si4–Bi145 and Si32–Bi145 formed, and Si15–Bi145 parted"}, {"state": "saddle 3", "is": "a saddle", "energy_eV": 0.25, "imaginary_wavenumber_per_cm": 171, "bonded_neighbours_Å": {"Si16": "Si15 2.36, Si28 2.39, Si32 2.40, Bi145 2.71", "Bi145": "Si4 2.71, Si16 2.71, Si32 2.88"}, "loewdin_charges_e": {"Si16": 0.03, "Bi145": 0.21, "mean of all atoms": 0.04}, "moments_muB": {"cell": 1.0, "Si3": 0.54, "Si15": -0.32, "Bi145": 0.32}, "gap_eV": {"r²SCAN+rVV10": 0.24, "HSE06-D3(BJ)": 0.51}, "dipole_e_Å": -0.08, "other_bonds_since_the_reactants": "Si4–Bi145 and Si32–Bi145 formed, and Si15–Bi145 parted"}, {"state": "intermediate 3", "is": "a minimum", "energy_eV": 0.13, "other_bonds_since_the_reactants": "Si4–Bi145 and Si32–Bi145 formed, and Si15–Bi145 parted"}, {"state": "saddle 4", "is": "a saddle", "energy_eV": 1.34, "imaginary_wavenumber_per_cm": 71, "bonded_neighbours_Å": {"Si16": "Si15 2.28, Si28 2.49, Bi145 2.54", "Bi145": "Si16 2.54, Si32 2.75, Si28 2.98"}, "loewdin_charges_e": {"Si16": 0.15, "Bi145": 0.28, "mean of all atoms": 0.04}, "moments_muB": {"cell": 1.0, "Si16": 0.26, "Bi145": 0.21}, "gap_eV": {"r²SCAN+rVV10": 0.32, "HSE06-D3(BJ)": 0.58}, "dipole_e_Å": -0.21, "other_bonds_since_the_reactants": "Si28–Bi145 and Si32–Bi145 formed, and Si15–Bi145 and Si16–Si32 parted"}, {"state": "intermediate 4", "is": "a minimum", "energy_eV": 1.19, "other_bonds_since_the_reactants": "Si12–Si16, Si28–Bi145 and Si32–Bi145 formed, and Si15–Bi145 and Si16–Si32 parted"}, {"state": "saddle 5", "is": "a saddle", "energy_eV": 1.27, "imaginary_wavenumber_per_cm": 48, "bonded_neighbours_Å": {"Si16": "Si15 2.28, Si27 2.83, Bi145 2.66", "Bi145": "Si16 2.66, Si32 2.70, Si28 2.71"}, "loewdin_charges_e": {"Si16": 0.1, "Bi145": 0.2, "mean of all atoms": 0.04}, "moments_muB": {"cell": 1.0, "Si12": 0.36, "Si16": 0.23}, "gap_eV": {"r²SCAN+rVV10": 0.54, "HSE06-D3(BJ)": 0.82}, "dipole_e_Å": -0.19, "other_bonds_since_the_reactants": "Si16–Si27, Si28–Bi145 and Si32–Bi145 formed, and Si15–Bi145, Si16–Si28 and Si16–Si32 parted"}, {"state": "intermediate 5", "is": "a minimum", "energy_eV": 0.88, "other_bonds_since_the_reactants": "Si11–Si16, Si16–Si27, Si28–Bi145 and Si32–Bi145 formed, and Si15–Bi145, Si16–Si28 and Si16–Si32 parted"}, {"state": "intermediate 6", "is": "a minimum", "energy_eV": 1.07, "other_bonds_since_the_reactants": "Si11–Si16, Si16–Si27, Si28–Bi145 and Si32–Bi145 formed, and Si15–Bi145, Si16–Si28 and Si16–Si32 parted"}, {"state": "saddle 6", "is": "a saddle", "energy_eV": 1.14, "imaginary_wavenumber_per_cm": 143, "bonded_neighbours_Å": {"Si16": "Si15 2.27, Si11 2.55, Si27 2.82, Bi145 2.83", "Bi145": "Si28 2.67, Si32 2.77, Si16 2.83"}, "loewdin_charges_e": {"Si16": 0.09, "Bi145": 0.23, "mean of all atoms": 0.04}, "moments_muB": {"cell": 1.0, "Si15": 0.32, "Si16": 0.13}, "gap_eV": {"r²SCAN+rVV10": 0.37, "HSE06-D3(BJ)": 0.67}, "dipole_e_Å": -0.22, "other_bonds_since_the_reactants": "Si11–Si16, Si16–Si27, Si28–Bi145 and Si32–Bi145 formed, and Si15–Bi145, Si16–Si28 and Si16–Si32 parted"}, {"state": "the path's end", "is": "a minimum", "energy_eV": -0.12, "bonded_neighbours_Å": {"Si16": "Si15 2.36, Si11 2.37, Si27 2.42", "Bi145": "Si28 2.68, Si32 2.68, Si15 2.74"}, "loewdin_charges_e": {"Si16": 0.0, "Bi145": 0.18, "mean of all atoms": 0.04}, "moments_muB": {"cell": 1.0, "Si12": 0.56}, "gap_eV": {"r²SCAN+rVV10": 0.6, "HSE06-D3(BJ)": 0.97}, "dipole_e_Å": -0.17, "other_bonds_since_the_reactants": "Si11–Si16, Si16–Si27, Si28–Bi145 and Si32–Bi145 formed, and Si16–Si28, Si16–Si32 and Si16–Bi145 parted"}]}, "structures": {"about": "Positions in Å of the reacting groups and the atoms that hold them, with the vacuum along +z. The slab is periodic in its plane, so two bonded atoms may be printed a cell apart. The minima and saddles are r²SCAN+rVV10's.", "the path's start": "Si4 10.94 15.37 15.26; Si11 8.73 7.64 14.54; Si15 8.51 11.53 14.91; Si16 10.87 11.53 14.87; Si27 7.79 9.62 13.76; Si28 11.42 9.51 13.79; Si32 11.42 13.55 13.79; Bi145 9.71 11.54 17.28", "saddle 1": "Si4 10.80 15.17 15.16; Si11 8.73 7.69 14.58; Si15 8.53 11.70 14.94; Si16 10.87 11.59 14.78; Si27 7.79 9.69 13.88; Si28 11.44 9.50 13.85; Si32 11.42 13.50 13.59; Bi145 9.99 12.83 17.00", "saddle 2": "Si4 10.75 15.17 14.97; Si11 8.73 7.68 14.57; Si15 8.53 11.65 14.88; Si16 10.87 11.64 14.90; Si27 7.77 9.67 13.85; Si28 11.45 9.56 13.89; Si32 11.39 13.45 13.52; Bi145 10.48 13.32 17.03", "saddle 3": "Si4 10.74 15.27 14.96; Si11 8.70 7.68 14.55; Si15 8.36 11.54 15.08; Si16 10.71 11.61 14.93; Si27 7.78 9.67 13.78; Si28 11.42 9.58 13.88; Si32 11.42 13.46 13.57; Bi145 12.14 13.42 16.36", "saddle 4": "Si4 10.91 15.39 15.24; Si11 8.69 7.70 14.53; Si15 7.78 11.50 15.30; Si16 10.03 11.09 15.22; Si27 7.72 9.69 13.77; Si28 11.37 9.50 13.86; Si32 11.49 13.59 13.81; Bi145 12.48 11.70 15.55", "saddle 5": "Si4 10.91 15.38 15.23; Si11 8.57 7.70 14.51; Si15 7.50 11.46 15.29; Si16 9.51 10.49 15.76; Si27 7.70 9.70 13.72; Si28 11.47 9.57 13.73; Si32 11.47 13.55 13.83; Bi145 11.95 11.53 15.55", "saddle 6": "Si4 10.93 15.35 15.25; Si11 8.75 7.85 14.79; Si15 7.73 11.53 14.95; Si16 8.86 9.98 16.17; Si27 7.80 9.65 13.57; Si28 11.50 9.40 13.73; Si32 11.36 13.46 13.87; Bi145 11.30 11.30 15.60", "the path's end": "Si4 10.93 15.39 15.20; Si11 8.43 7.81 15.01; Si15 8.42 11.33 15.08; Si16 7.08 9.56 15.88; Si27 7.73 9.60 13.54; Si28 11.51 9.59 13.74; Si32 11.44 13.55 13.80; Bi145 11.12 11.53 15.54"}, "notes_on_the_results": {"doubts": ["The program warned of the electronic state or energy of intermediate 2 (changed order).", "The program warned of the electronic state or energy of intermediate 4 (unconfirmed state)."]}, "run_times": ["relaxations with the learned potential PET-MAD and D3(BJ), 5 runs (145 atoms): 150 to 245 s each on 8 vCPUs (AMD EPYC).", "r²SCAN+rVV10 relaxation in our DFT code, with the learned potential PET-MAD choosing the steps, 9 runs (145 atoms): 208 to 1,277 s each on 16 vCPUs (AMD EPYC, Intel Xeon).", "r²SCAN+rVV10 single point in our DFT code, with a search for lower electronic states, 23 runs (145 atoms): 143 to 729 s each on 16 vCPUs (AMD EPYC, Intel Xeon, Intel Xeon 6975P-C).", "search for the step's paths with the learned potential PET-MAD and D3(BJ) (145 atoms): 6,180 s on 16 vCPUs (AMD EPYC).", "r²SCAN+rVV10 search for saddles and their ends in our DFT code, with the learned potential PET-MAD choosing the steps (145 atoms): 38,892 s on 16 vCPUs (AMD EPYC).", "rev-vdW-DF2 single point in our DFT code, with a search for lower electronic states (145 atoms): 222 s on 16 vCPUs (AMD EPYC).", "RPBE single point in our DFT code, with a search for lower electronic states (145 atoms): 77 s on 16 vCPUs (AMD EPYC).", "HSE06-D3(BJ) single point in our DFT code, with a search for lower electronic states (145 atoms): 22 s on one H100.", "rev-vdW-DF2 single points on 7 structures in our DFT code, with a search for lower electronic states (145 atoms): 1,311 s on 16 vCPUs (Intel Xeon).", "RPBE single points on 7 structures in our DFT code, with a search for lower electronic states (145 atoms): 1,322 s on 16 vCPUs (AMD EPYC).", "HSE06-D3(BJ) single points on 7 structures in our DFT code, with a search for lower electronic states (145 atoms): 151 s on one H100.", "r²SCAN+rVV10 force constants by finite differences in our DFT code, 8 runs (145 atoms): 901 to 2,017 s each on 16 vCPUs (AMD EPYC, Intel Xeon)."]}